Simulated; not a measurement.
{"formula": "Cu2Al2Te3Se", "space_group": "C2", "property": "point defect", "of": {"defect": "Se on Te's site", "site": ["Te", "4c", 0.2498, 0.7359, 0.7594]}, "method": {"name": "DD-RSH-CAM supercell at one k-point, with the atoms held where r²SCAN+rVV10 left them after a search in PBEsol, and corrected for its size", "program": "VASP 6.6.1, with our DFT code for the band gap and the permittivities, and pydefect 0.10.1 for the correction", "known_error": "This sort of defect wasn't checked systematically, but donors' levels deeper than 0.1 eV were 0.4 eV from measured ones on average, and anion vacancies' 0.2 eV."}, "notes": ["Charges from +2 to −2 were calculated, in a supercell of 48 atoms whose images lie 11.0 Å apart. There, at one mean-value k-point, away from Γ, VASP relaxed 16 defect structures with PBEsol, and then, with r²SCAN+rVV10, the best at each charge that the defect held. A relaxation stops, often at its first step in the second functional, once it is predicted to gain under 4 meV more in the first or 8 meV in the second, and that gain is counted. One that runs out of steps may have up to 50 meV left. The size correction (after Kumagai and Oba) uses a static permittivity of 9.7 to 10.1 by axis. Of two sites it is on the one that is lowest at a charge of 0, by 0.08 eV in PBEsol. Its other charges were started only there, and on another site its levels may differ.", "An electron that might trap itself beside it wasn't sought. Only the nearest neighbours are listed, so longer bonds may be left out.", "The remaining notes are on the crystal's structure and ground state.", "r²SCAN+rVV10 puts Cu's and Ag's filled d levels too high, so such a compound's gap is typically 0.6 to 1.1 eV too narrow, and can close."], "structure": {"cell": {"a": 13.076, "b": 5.901, "c": 5.909, "beta": 116.39}, "sites": [["Cu", "4c", 0.1195, 0, 0.8569], ["Al", "4c", 0.1204, 0.474, 0.3827], ["Te", "2a", 0, 0.7421, 0], ["Te", "4c", 0.2498, 0.7359, 0.7594], ["Se", "2b", 0, 0.236, 0.5]], "relaxed_in": "r²SCAN+rVV10", "starting_structure": "a calculated one from the Open Quantum Materials Database"}, "values": {"host_band_gap_eV": 2.48, "stable_charges": [0], "transition_levels": []}, "ground_state": {"method": "r²SCAN+rVV10", "program": "our DFT code", "energy_above_hull_meV_per_atom": 13, "magnetic_order": "none"}, "notes_on_the_results": {"notes": ["VASP then ran DD-RSH-CAM on three of the defect's structures and on the perfect cell, with the atoms held. Those are the states that were stable in r²SCAN or might become so, and the hybrid hasn't tested any other charge. The valence-band top is the perfect cell's highest level, moved by r²SCAN's step from its k-point to the true top, and the gap of 2.5 eV is DD-RSH-CAM's by our DFT code. These values leave out spin–orbit coupling, which narrows the ground state's gap by 0.10 eV. DD-RSH-CAM's share of exact exchange falls from 100% at short range to 12% at long range, which is the inverse of the crystal's electronic permittivity, and is half way between at 0.4 Å. In our tests DD-RSH-CAM gives Cu₂O its measured gap, but makes those of CuCl, CuBr and CuI 0.5 to 0.8 eV too wide.", "The defect is neutral at every Fermi level, with no level found in the gap. No positive state was found to be stable in the gap. No negative state was found to be stable in the gap (though the crossing (0/−2) lies only 0.08 eV inside the conduction band).", "Counting from the valence-band top, the study from r²SCAN+rVV10's energies, in HSE06's gap of 2.0 eV, has no level in the gap.", "At a charge of 0, it has 2 Cu at 2.44 Å and 2 Al at 2.44 Å, where Te had 2 Cu at 2.56 Å and 2 Al at 2.62 Å."]}, "run_times": {"this_property": ["Our DFT code, r²SCAN DFPT permittivity and Born charges with their ground state (8 atoms, 128 k-points, further k-points of its own for the field's response): 50 s on 16 vCPUs (AMD EPYC).", "Our DFT code, RPA@r²SCAN dielectric matrix at one q-point with its ground state (8 atoms, 4 k-points, 852 empty bands, 150 eV screening cutoff): 18 s on 16 vCPUs (AMD EPYC).", "Our DFT code, DD-RSH-CAM single point (8 atoms, 75 k-points): 95 s on 16 vCPUs (AMD EPYC).", "Our DFT code, DD-RSH-CAM's screened stand-in single point with band energies (8 atoms, 75 k-points, bands at 3 k-points): 2.3 min on 16 vCPUs (AMD EPYC).", "Our DFT code, r²SCAN single point, 2 runs (8 atoms): 12 s (48 k-points) and 21 s (200 k-points) on 4 vCPUs (AMD EPYC).", "Our DFT code, r²SCAN single point with band energies, 3 runs (8 atoms): from 11 s (48 k-points, bands at 20 k-points) to 24 s (48 k-points, bands at 106 k-points) on 4 vCPUs (AMD EPYC), summing to 57 s.", "Our DFT code, HSE06 single point with band energies (8 atoms, 75 k-points, bands at 3 k-points): 2.0 min on 16 vCPUs (AMD EPYC).", "Our DFT code, r²SCAN DFPT Γ-point phonons, permittivity and Born charges with their ground state (8 atoms, 128 k-points, further k-points of its own for the field's response): 1.7 min on 16 vCPUs (AMD EPYC).", "pydefect, finite-size charge corrections, 16 runs: 2 to 3 s each on 4 vCPUs (AMD EPYC), summing to 43 s.", "Its runs, timed or not, include those on the perfect crystal, and the semilocal search for the defect's structures."]}}